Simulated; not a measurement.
{"formula": "La6Cu6O17", "space_group": "P312", "property": "plasma frequency and Fermi velocity", "method": {"name": "r²SCAN", "program": "The DFT code and BoltzTraP2 26.3.1", "known_error": "In our tests on 28 metals, its plasma frequencies missed the measured ones by 13% in the median and were mostly too high, most of all in the magnets Fe and FeSn, at 1.7 and 2.6 times the measured."}, "notes": ["BoltzTraP2 interpolated the bands from 184 irreducible k-points. The sums over the Fermi surface are at 300 K, without spin–orbit coupling. The plasma frequency is Drude's, unscreened. All electrons are taken to have one mean free path λ, which isn't calculated. Correlations that make electrons heavier are left out."], "caution": "The crystal's structure or ground state is in some doubt; see the notes after the results.", "values": {"plasma_frequency_eV": 1.88, "rms_fermi_velocity_1e5_m_per_s": 3.64, "resistivity_times_mean_free_path_1e-16_ohm_m2": 50.2, "lowest_plasma_frequency_eV": 0.28, "highest_plasma_frequency_eV": 2.3, "resistivity_times_mean_free_path_along_best_axis_1e-16_ohm_m2": 33.7, "resistivity_times_mean_free_path_along_worst_axis_1e-16_ohm_m2": null}, "structure": {"cell": {"a": 6.682, "c": 10.476}, "sites": [["La", "2g", 0, 0, 0.2058], ["La", "2h", "1/3", "2/3", 0.2547], ["La", "2i", "2/3", "1/3", 0.2768], ["Cu", "3j", 0.503, 0.497, 0], ["Cu", "3k", 0.1613, 0.8387, 0.5], ["O", "1a", 0, 0, 0], ["O", "1b", 0, 0, 0.5], ["O", "1c", "1/3", "2/3", 0], ["O", "1d", "1/3", "2/3", 0.5], ["O", "1e", "2/3", "1/3", 0], ["O", "6l", 0.0042, 0.3213, 0.3557], ["O", "6l", 0.3767, 0.0108, 0.8442]], "relaxed_in": "r²SCAN", "starting_structure": "a calculated one from the Alexandria database"}, "ground_state": {"method": "r²SCAN", "program": "dft", "energy_above_hull_meV_per_atom": 81, "magnetic_order": "none"}, "notes_on_the_results": {"notes": ["The plasma frequency is 2.30 eV in the ab plane and 0.28 along c, with a root mean square of 1.88. On their own k-mesh, these sums have 0.14 states per eV and atom at the Fermi level.", "The resistivity times λ is 33.7 × 10⁻¹⁶ Ω m² in the ab plane and 2400 along c, with a harmonic mean of 50.2. A product of over 999 isn't given as a value, since it is only rough, and the k-mesh's noise can make it far too low.", "The remaining notes are on the crystal's structure and ground state.", "Another structure of this formula, one from the Materials Project in space group C2/m, lies 12 meV per atom below the crystal.", "By the formula's charges, there are holes on its Cu or its anions, which r²SCAN may spread too far. So the real crystal may have moments or a gap, as most other salts with such holes do in our calculations."]}, "run_times": {"this_property": ["r²SCAN single point with band energies, 5 runs (29 atoms, 144 k-points): from 36 s (bands at 32 k-points) to 2.1 min (bands at 320 k-points) on 16 vCPUs (AMD EPYC), summing to 6.4 min.", "BoltzTraP2, band interpolation and Boltzmann transport, 3 runs (29 atoms, 2 bands): from 2 s (184 irreducible k-points) to 3 s (80 irreducible k-points) on 4 vCPUs (AMD EPYC), summing to 8 s.", "Together these used 1.7 vCPU-hours."]}}